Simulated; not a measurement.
{"formula": "BiSCl", "space_group": "Pnma", "property": "the band gap as a Kohn–Sham gap plus an explicit derivative discontinuity", "method": {"name": "the GLLB-SC potential, starting from the crystal as relaxed in r²SCAN+rVV10", "program": "GPAW 26.7.0", "run_in": "GLLB-SC", "in_general": "Kuisma and colleagues' potential (2010) models exact exchange, and jumps when an electron is added. It runs self-consistently on the ground state's structure, in any antiferromagnetic order, without spin–orbit coupling. Against measured gaps (Tran and Blaha's list, 2017), at measured cells, ours err by 0.35 eV without bias for 29 common s–p semiconductors. They average 0.8 eV too high for 19 wide-gap insulators, and 0.9 too low for four copper(I) compounds. GPAW gives the levels and the discontinuity, and our own scripts find the band edges. Any check in JDFTx uses pseudopotentials from an atomic solver of our own, since it can't read GPAW's files."}, "structure": {"cell": {"a": 7.815, "b": 3.99, "c": 9.898}, "sites": [["Bi", "4c", 0.1394, 0.25, 0.1342], ["S", "4c", 0.3225, 0.25, 0.451], ["Cl", "4c", 0.0175, 0.25, 0.6909]], "relaxed_in": "r²SCAN+rVV10", "starting_structure": "a measured one from the Crystallography Open Database"}, "values": {"band_gap_in_GLLB-SC_in_eV": 3.18, "excess_of_the_least_direct_gap_over_the_band_gap_in_GLLB-SC_in_eV": 0.08}, "notes_on_the_results": {"notes": ["Band gap in GLLB-SC, by GPAW, on the structure that r²SCAN+rVV10 gave: 3.18 eV, indirect, from a point near k = (0, 0.19, 0) to Γ. At their nearest, the two edges' k-points lie 0.30 Å⁻¹ apart. The least direct gap is 3.27 eV, at Γ. Here k is in the reciprocal axes of the conventional cell.", "The Kohn–Sham levels lie 2.27 eV apart, and the derivative discontinuity raises the empty ones by 0.92 eV.", "Band gap in r²SCAN+rVV10 itself, by our DFT code in the ground state: 2.13 eV, indirect, from a point near k = (0, 0.19, 0) to Γ."]}, "run_times": {"this_calculation": ["GPAW, GLLB-SC ground state and band-edge search (12 atoms, 36 k-points): 2.4 min on 16 vCPUs (Intel Xeon)."]}}